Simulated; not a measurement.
{"property": "adsorption energy", "adsorbate": "AlH3(NEtMe2)", "adsorbate_name": "(ethyldimethylamine)trihydridoaluminium", "adsorbate_formula": "C4H14AlN", "surface": "bare Cu(111)", "series": ["Adsorption of compounds of Al on bare Cu(111), changing the ligands", "Adsorption of AlH3(NEtMe2) on the metals, nitrides and oxides that meet in selective deposition, changing the surface"], "definition": "The energy of the slab with one adsorbate, less those of the relaxed clean slab and the free adsorbate, so that a negative one means binding. It has no zero-point, thermal or spin–orbit term.", "method": "Plane-wave PAW DFT, with a dipole correction and Gaussian smearing of 0.2 eV, extrapolated to none. r²SCAN+rVV10 relaxed the slabs at a cutoff of 570 eV with a shifted 2×2 mesh, and their energies are single points with a shifted 4×4 mesh. rev-vdW-DF2 and vdW-DF2 each relaxed the lowest structure and its references again, with no search of its own (so a looser form may be lower in it) and with the slab scaled to its own lattice, at 510 eV (570 for vdW-DF2). The free adsorbate is in a box, at Γ with 0.01 eV of smearing, relaxed from a conformer that the learned potential OrbMol chose. The DFT code's cutoffs are the middle of a smooth edge, and its single points have its search for lower electronic states. The slab's runs have no spin.", "slab": "The slab was cut from the bulk crystal, with 4 atomic layers. The lowest 2 are held at the bulk's places. Its cell has 64 Cu, and one adsorbate on one side, which is 1.14 per nm².", "search": "The learned potential PET-MAD with D3 and another learned potential proposed poses from 240 starts and 48 further moves. DFT took a few steps in 12 trials, and went on to relax 6. The search was for the whole molecule, and didn't look for its reactions, whose products may lie much lower. Starts were put in contact, so a barrier may lie between the gas and a structure here.", "known_errors": "Against 16 measured energies of NH₃ and small organic molecules on Cu, Ag, Au and Pt, r²SCAN+rVV10 failed our check. It missed them by 0.22 eV on average (31% of their mean), always binding too strongly, and changes between like cases by 0.22 eV (42%). The other methods' errors in the energies were 11% in rev-vdW-DF2, 34% in vdW-DF2 and 55% in RPBE (4 cases). None of those adsorbates had Al. Against the RPA on its own structures, on Cu, Ru, Mo and TiN, r²SCAN+rVV10 bound molecules more strongly by 0.42 eV on average (44%, in 38 cases), and atoms and radicals by 0.45 eV (12%, in 17). rev-vdW-DF2 did so by 21% and 13%. In 70 random cases, two searches that were at least as thorough as this one differed by over 0.05 eV in five (by up to 1.2 eV, or about 50%), and in a sixth only one of them found a minimum with the molecule whole. So a lower structure is missed in a few per cent or more. In 25 cases, 1.3 to 2 times the area moved the energy by 0.02 eV on average (1%), and 0.19 at most. On ten metallic faces two more held layers moved CO's and O's energies by 0.06 eV on average (2%), and by 0.13 at most.", "adsorption_energy_eV": {"r²SCAN+rVV10": -2.0, "rev-vdW-DF2": -1.6, "vdW-DF2": -0.76}, "agreement": "The 3 functionals agree on the sign. They span 1.24 eV, or 62% of r²SCAN+rVV10's value.", "lower_product_from_another_start": {"about": "So in r²SCAN+rVV10 the whole adsorbate is at best metastable. The barrier to this wasn't calculated and may be high, and other products may lie lower.", "binding": "It is split into C4H13AlN (bonded to the surface's Cu) and H (bonded to the surface's Cu). Within the adsorbate 1 Al–H bond opened.", "energy_from_the_same_zero_eV": {"r²SCAN+rVV10": -2.15, "rev-vdW-DF2": -1.68, "vdW-DF2": -0.54}}, "log10_of_the_desorption_rate_per_s": {"about": "Only an estimate, which takes the binding energy for the barrier. Its prefactor of 1e16 per second is assumed, and could be off by two or three powers of ten. Each 0.1 eV of error in the energy is about another, and r²SCAN+rVV10 mostly binds too strongly, so the true rate is probably higher, and may lie outside the range. A reaction may come first.", "150 °C": {"r²SCAN+rVV10": -8, "range_over_the_functionals": [-8, 7]}, "300 °C": {"r²SCAN+rVV10": -2, "range_over_the_functionals": [-2, 9]}}, "in_r²SCAN+rVV10": {"geometry": {"about": "A bond here is a distance within 0.4 Å of the sum of two covalent radii, or 0.3 Å with H.", "binding": "Its Al is bonded to 3 Cu of the surface; 2 of its H are each bonded to 1 Cu of the surface.", "bonds_to_the_surface": {"adsorbate Al (which had bonds to 3 H and 1 N) to surface Cu": {"ang": [2.46, 2.46, 2.76], "bond_index_ICOBI": [0.23, 0.23, 0.19]}, "adsorbate H (which had bonds to 1 Al) to surface Cu": {"ang": [1.6, 1.6], "bond_index_ICOBI": [0.14, 0.14]}}, "height_of_its_lowest_Al_over_the_outermost_Cu_ang": 2.12, "its_most_changed_bonds_free_and_adsorbed_ang": {"Al–H": [[1.6, 1.778], [1.603, 1.777], [1.603, 1.594]], "Al–N": [[2.051, 2.068]]}, "largest_move_in_the_slab_but_for_H_ang": {"Cu": 0.1}, "shortest_distance_to_its_periodic_images_ang": 5.61}, "parts_of_the_energy_eV": {"straining_the_slab": 0.07, "straining_the_adsorbate": 0.58, "between_its_periodic_images_without_the_slab": -0.01, "joining_the_two_in_those_shapes": -2.64}, "rVV10's_term_within_the_whole_eV": -0.54, "bader_charges_e": {"net_on_the_adsorbate's_atoms": 0.36, "at_its_closest_bonds_before_and_after": {"adsorbate H (which had bonds to 1 Al)": [-0.78, -0.57], "adsorbate Al (which had bonds to 3 H and 1 N)": [2.32, 2.28], "surface Cu": [-0.03, -0.08]}}, "dipole_of_the_free_adsorbate_debye": 5.34, "work_function_clean_and_covered_eV": [4.93, 3.01], "d_band_centre_of_the_clean_site_from_the_fermi_level_eV": {"Cu": -2.6}, "other_relaxed_structures": [{"binding": "Its Al is bonded to 3 Cu of the surface; 3 of its H are each bonded to 1 Cu of the surface.", "closest_bonds": ["adsorbate Al (which had bonds to 3 H and 1 N) to surface Cu, 2.37 Å", "adsorbate Al (which had bonds to 3 H and 1 N) to surface Cu, 2.39 Å"], "energy_from_the_same_zero_eV": -1.99}], "structure": {"about": "In Å, from the slab's nearest atom, with z along the outward normal.", "cell_ang": [[10.07, 0.0, 0.0], [-5.035, 8.721, 0.0], [0.0, 0.0, 27.0]], "adsorbate": ["Al -1.06 -0.89 2.04", "H -2.16 -0.26 2.99", "H -1.42 -2.57 1.56", "H 0.21 0.26 1.56", "C 2.36 -2.87 3.99", "C 1.38 -2.29 2.99", "N 0.17 -1.60 3.55", "C 0.56 -0.43 4.37", "C -0.64 -2.53 4.36", "H 3.17 -3.32 3.41", "H 1.92 -3.66 4.60", "H 2.80 -2.11 4.64", "H 1.89 -1.55 2.36", "H 1.01 -3.08 2.33", "H 1.20 0.22 3.78", "H -0.35 0.11 4.65", "H 1.08 -0.75 5.27", "H -1.57 -2.04 4.63", "H -0.10 -2.82 5.27", "H -0.86 -3.42 3.77"], "nearest_atoms_of_the_slab": ["Cu 0.00 0.00 0.00", "Cu -1.30 -2.25 0.00", "Cu 1.27 -2.23 -0.13", "Cu 1.25 2.16 -0.08", "Cu -2.55 -4.42 -0.08", "Cu -2.57 -0.02 -0.10", "Cu -0.01 -4.42 -0.10", "Cu 2.52 -0.04 -0.10", "Cu -1.29 2.17 -0.08", "Cu -3.83 -2.22 -0.08", "Cu 2.50 -4.40 -0.09", "Cu 3.76 -2.22 -0.09", "Cu 1.24 0.68 -2.11", "Cu -1.27 -3.67 -2.11"]}}, "as_the_other_functionals_relaxed_it": {"rev-vdW-DF2": {"lattice_longer_by_percent": 1.3, "bond_from_its_Al_to_Cu_ang": 2.51}, "vdW-DF2": {"lattice_longer_by_percent": 5.4, "binding": "2 of its H are each bonded to 1 Cu of the surface; its Al is bonded to 2 Cu of the surface.", "bond_from_its_H_to_Cu_ang": 1.73}}, "orbital_levels_from_the_vacuum_eV": {"about": "An empty level within 1.2 eV of the vacuum is left out.", "r²SCAN+rVV10": {"free_adsorbate": {"highest_filled": -6.29}}}, "runs_below": "They are those on the slab with its adsorbate, and any that ran out of memory. The references' had like inputs, and are left out with their warnings. The first steps were stopped after six on purpose, which the DFT code can call a failure.", "run_times": ["relaxations with a learned potential, and not DFT (84 atoms): 46 s on one shared H100.", "search for poses with the learned potential PET-MAD-S 1.6.0 and D3 (84 atoms): 1,108 s on 16 vCPUs (AMD EPYC).", "r²SCAN+rVV10 first steps from several poses in the DFT code, 4 runs (84 atoms): 466 to 1,062 s each on 8 vCPUs (AMD EPYC).", "r²SCAN+rVV10 relaxation, 5 runs (84 atoms): 91 to 879 s each on 8 vCPUs (AMD EPYC).", "r²SCAN+rVV10 single point, 5 runs (84 atoms): 278 to 641 s each on 16 vCPUs (AMD EPYC, Intel Xeon).", "rev-vdW-DF2 relaxation, 2 runs (84 atoms): 214 to 569 s each on 8 vCPUs (AMD EPYC, Intel Xeon).", "rev-vdW-DF2 single point, 2 runs (84 atoms): 94 to 209 s each on 16 vCPUs (AMD EPYC, Intel Xeon).", "vdW-DF2 relaxation, 2 runs (84 atoms): 812 to 823 s each on 8 vCPUs (AMD EPYC).", "vdW-DF2 single point, 2 runs (84 atoms): 113 to 130 s each on 16 vCPUs (AMD EPYC)."]}